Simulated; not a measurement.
{"formula": "SrAu2Si2", "space_group": "I4/mmm", "property": "shifts of the vibrations at Γ with pressure", "method": {"name": "harmonic modes at Γ, from force constants by perturbation theory in r²SCAN, in cells with 2% less and more volume, with the shape and atoms relaxed", "program": "The DFT code, with our own scripts for the modes and their slopes", "known_error": "In our only test on a metal, Sb, the slope was nearly twice the measured one, while in 14 insulators without moments, half of 62 measured slopes, all under 10 cm⁻¹ per GPa, were met within 0.4."}, "notes": ["A Grüneisen parameter is −d ln ν/d ln V, and a slope is that times the frequency over the bulk modulus, both at zero pressure and 0 K.", "In our tests, two codes' Grüneisen parameters differed by up to 0.15 for lines above 170 cm⁻¹, and mostly by up to 0.4 for those from 90 to 150, and none under 90 was compared. For a line near 90 cm⁻¹ that pressure softens fast, they were −5.9 and −4.4.", "In our tests on 20 non-magnetic metals in r²SCAN, 1.5 times the k-points along each axis changed the highest line's Grüneisen parameter by 3% or less in 18, and by 10 and 14% in the other two.", "The k-points can move a metal's low modes far: in our tests a denser mesh raised one by half in one metal, and made a large imaginary one real in another.", "The values leave out spin–orbit coupling."], "caution": "Some of these results are doubtful; see the notes after them.", "structure": {"cell": {"a": 4.429, "c": 10.126}, "sites": [["Sr", "2a", 0, 0, 0], ["Au", "4d", 0, 0.5, 0.25], ["Si", "4e", 0, 0, 0.3829]], "relaxed_in": "r²SCAN", "starting_structure": "a calculated one from the Materials Project"}, "values": {"highest_mode_slope_cm-1_per_GPa": 10.8, "highest_mode_gruneisen_parameter": 2.69, "least_gruneisen_parameter_of_modes_from_50_cm-1": 1.58, "modes": [{"frequency_cm-1": 51, "symmetry": "B1g", "allowed_in": "Raman", "gruneisen_parameter": 3.9, "slope_cm-1_per_GPa": 2.1, "kinetic_energy_and_motion": "Au 100%"}, {"frequency_cm-1": 57, "symmetry": "Eg", "allowed_in": "Raman", "gruneisen_parameter": 3.3, "slope_cm-1_per_GPa": 2.0, "kinetic_energy_and_motion": "Au 94%"}, {"frequency_cm-1": 109, "symmetry": "Eu", "allowed_in": "infrared", "gruneisen_parameter": 2.5, "slope_cm-1_per_GPa": 2.9, "kinetic_energy_and_motion": "Sr 71%, Au 23%"}, {"frequency_cm-1": 139, "symmetry": "A2u", "allowed_in": "infrared", "gruneisen_parameter": 2.1, "slope_cm-1_per_GPa": 3.0, "kinetic_energy_and_motion": "Sr 81%, Au 19%"}, {"frequency_cm-1": 204, "symmetry": "A2u", "allowed_in": "infrared", "gruneisen_parameter": 2.11, "slope_cm-1_per_GPa": 4.5, "kinetic_energy_and_motion": "Si 90%"}, {"frequency_cm-1": 217, "symmetry": "Eu", "allowed_in": "infrared", "gruneisen_parameter": 2.45, "slope_cm-1_per_GPa": 5.6, "kinetic_energy_and_motion": "Si 84%"}, {"frequency_cm-1": 260, "symmetry": "Eg", "allowed_in": "Raman", "gruneisen_parameter": 1.58, "slope_cm-1_per_GPa": 4.3, "kinetic_energy_and_motion": "Si 94%"}, {"frequency_cm-1": 382, "symmetry": "A1g", "allowed_in": "Raman", "gruneisen_parameter": 2.69, "slope_cm-1_per_GPa": 10.8, "kinetic_energy_and_motion": "Si 100%; stretches Si–Si"}], "bulk_modulus_GPa": 95, "percent_change_of_axes_for_1_percent_of_volume": {"a": 0.39, "c": 0.21}}, "ground_state": {"method": "r²SCAN", "program": "dft", "energy_above_hull_meV_per_atom": 7, "magnetic_order": "none"}, "notes_on_the_results": {"notes": ["If it's really a metal, free electrons largely hide the infrared lines.", "A separate calculation of its harmonic spectrum, by frozen waves, found no imaginary mode at its own wavevectors.", "The remaining notes are on the crystal's structure and ground state.", "Learned potentials relaxed some other structures of this formula and put them higher, and DFT didn't calculate them, so one may still be lower."]}, "run_times": {"this_property": ["r²SCAN relaxation in a fixed cell, 5 runs (5 atoms, 864 k-points): from 10 s (1 step) to 17 s (3 steps) on 4 vCPUs (Intel Xeon), summing to 67 s.", "r²SCAN DFPT Γ-point phonons with their ground state, 3 runs (5 atoms, 864 k-points): 73 to 97 s each on 16 vCPUs, summing to 4.2 min.", "Together these used 71 vCPU-minutes."]}}